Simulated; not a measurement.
{"fragment": "O", "formula": "O", "covered_by": "O*, 18 in the cell, or 16.9 a nm²", "face": "Rh(211)", "about": "Part of a network of reactions for the thermal atomic layer deposition of Rh on itself. The slab was cut from the crystal at rev-vdW-DF2's lattice (a = 3.811 Å), and is 8.4 Å thick, with its lowest 50% of atoms held. It has (111) terraces three atoms wide, between (100) steps. In rev-vdW-DF2's tests of this slab with Cl, CO and an adatom, a finer k-mesh than the energies' moved an energy of adsorption by up to 0.02 eV (1.3%), a wider cell (where the site was the same) by 0.006 eV (0.4%), and more held layers by 0.03 eV (1.7%), where the percentages are of those energies' mean size. The clean slab has no moment in rev-vdW-DF2, but r²SCAN+rVV10 has a magnetic state that is 2 meV an atom lower, which isn't used.", "method": "Plane-wave PAW DFT in our DFT code. rev-vdW-DF2 made the structures and vibrations, from starts that learned potentials proposed, and r²SCAN+rVV10, optB88-vdW and RPBE are single points on those structures. optB88-vdW is close kin to rev-vdW-DF2, so their agreement shows little. RPBE has no dispersion, so it binds large fragments too weakly, to the slab and to each other. A star marks what is adsorbed. Energies are electronic, with no zero-point energy unless they say so. PET-MAD ran with D3 dispersion. The slab is Rh72, with its lowest 36 atoms held, in a cell of 1.07 nm² by 25 Å, with a dipole correction. Its k-mesh is 2×2 shifted for structures and 3×3 for energies, which are extrapolated from a Gaussian smearing of 0.2 eV. Each energy had a search for lower electronic states. rev-vdW-DF2's also tested for a magnet, and the other methods have spin only where it found one. In a bond or a structure the slab's atoms are marked (s) and the layer's (l), and z is from the slab's highest atom under the layer alone. Atoms count as bonded within 1.22 times the sum of their covalent radii plus 0.1 Å, and hollows of different stacking aren't told apart. Wavenumbers are with the slab held still, so by the reduced mass the stretch of a bond to one of its atoms is too low, by up to about half where that atom is much the lighter. The layer is held still too, so the stretch of a heavy atom's bond to one of its light atoms can be several times too low. The layer's copies are spectators, and whatever the equation names is added to them. Every structure has that same count, which stay whole on the slab but are arranged anew, and its energy is taken against the layer alone, as its own search arranged it, which needn't be the lowest way. What is added can squeeze the spectators into the rest of a small cell, which can cost more than on a wide face at this coverage. Only a metal atom that is added, bare or in a complex, may bond to spectators, and not if one of its ligands is their like. Any other bond to one counts as another species, and so as another step. Whether such a layer would form, or last at a process's temperature, isn't tested here.", "the_layer_alone_in_rev-vdW-DF2": {"copies_by_their_bonds": {"O to 4 Rh": 6, "O to 3 Rh": 6, "O to 2 Rh": 6}, "copies_under_a_slab_atom": 5, "it_rebuilds_the_face": "It moves atoms of the slab by up to about 1.6 Å."}, "known_errors": ["Against 9 binding energies of H, O and small molecules on Ru, Rh and Ir, derived from measurements, the mean absolute error was 0.33 eV (29% of the mean size) in rev-vdW-DF2, 0.49 (43%) in r²SCAN+rVV10, 0.33 (29%) in optB88-vdW and 0.29 (25%) in RPBE. In rev-vdW-DF2, all of them were too strong. RPBE's error is mostly that of NH₃ and two alkanes, which it binds too weakly or not at all. In rev-vdW-DF2, 7 differences between them of over 0.2 eV (0.61 on average) were 25% off, and 100% had the right sign. So rev-vdW-DF2 missed our pass mark (0.2 eV and 25%, with differences under 50% off and 85% right in sign). Trends between faces are barely tested. No measured case had a halogen, a precursor or a large ligand, or was on Mo or a compound.", "That check is of clean faces. Among spectators only two values were checked, water's binding among O on Ru and CO's barrier to burning among O on Rh (with 0.44 of a layer, against the measured 0.5), and the mean absolute error was 0.18 eV (20% of the mean size) in rev-vdW-DF2, 0.33 (37%) in r²SCAN+rVV10, 0.18 (21%) in optB88-vdW and 0.27 (30%) in RPBE. These are too few for a pass.", "A lower arrangement may exist. A fragment that is no step's reactant has seldom had such a start.", "Of 161 random states and tops on covered faces, a search twice as long from another seed found one lower by over 0.1 eV for 29 (18%), by 1.12 eV at most, and only a higher one for 25. It found one for 1 of the 2 that had none.", "In 14 random cases with no spin in the narrower cells, VASP's r²SCAN+rVV10 gave the saddles' heights over their two ends within 0.008 eV of this program's on average (1.0% of their mean size), and 0.04 eV at worst."], "search": "The learned potential PET-MAD relaxed 68 starts, and then 32 changes to the lowest. Some were set aside, as two spectators came within bonding distance (34 starts); it bonded to a spectator (13 starts); one of the slab's atoms left its site (6 starts). Another learned potential relaxed the lowest again. DFT relaxed 6 of the proposed structures. The given state is from one that was taken from the path of a step.", "reaction": "H2O(g) → O* + H2(g)", "its_energy_eV": {"covered": {"rev-vdW-DF2": 0.5, "r²SCAN+rVV10": 0.08, "optB88-vdW": 0.05, "RPBE": 1.47, "range": "1.42 eV, 270% of their mean size (0.45 eV without RPBE)", "signs": "agree"}, "clean": {"rev-vdW-DF2": 0.09, "r²SCAN+rVV10": 0.11, "optB88-vdW": 0.03, "RPBE": 0.37}}, "rise_from_the_clean_face_eV": {"rev-vdW-DF2": 0.41, "r²SCAN+rVV10": -0.03, "optB88-vdW": 0.02, "RPBE": 1.1, "range": "1.13 eV, 290% of their mean size (0.44 eV without RPBE)", "signs": "too near zero to tell"}, "in_rev-vdW-DF2": {"bonded": "O to 2 Rh", "bonded_on_the_clean_face": "O to 2 Rh", "bonds_to_the_slab_Å": {"O1–Rh(s)": [1.88, 1.89]}, "bader_charge_e": -0.68, "work_function_eV": {"the_layer_alone": 6.99, "with_it": 6.61}, "wavenumbers_cm-1": "159 509 545", "to_the_nearest_spectators_Å": ["O1–O(l) 2.56", "O1–O(l) 2.93", "O1–O(l) 3.07"], "structure_Å": "O1 0.00 0.00 -0.06; Rh(s) -1.76 0.09 -0.74; Rh(s) 0.66 -1.58 -0.83; O(l) -1.16 -1.50 -1.77; O(l) 2.48 -1.56 -0.03; O(l) -2.89 0.88 0.49"}, "doubts": ["Some of these results are doubtful; see the notes after them."], "notes_on_the_results": {"doubts": ["O*, with the layer, moves an atom of the slab by about 2.2 Å, so it doesn't simply lie on the face as that was cut.", "In rev-vdW-DF2 1 of 6 starts of O* didn't stay as they were. The lowest of those moved an atom of the surface by 2.4 Å, 0.59 eV above the given state.", "The layer itself may not last. In rev-vdW-DF2 a structure of it in which one of the slab's atoms left its site lay 0.18 eV lower, and was set aside."]}, "run_times": ["a search for a fragment's layers with the learned potential PET-MAD (97 atoms): 5,657 s on 16 vCPUs (AMD EPYC).", "anneals by molecular dynamics, and relaxations with a learned potential, and not DFT (90 atoms): 47 s on one shared H100.", "relaxations with a learned potential, and not DFT, 2 runs (90 to 91 atoms): 2 s each on one shared H100.", "rev-vdW-DF2 relaxation of a slab in our DFT code, 11 runs (90 to 91 atoms): 109 to 613 s each on 16 vCPUs (AMD EPYC, Intel Xeon).", "rev-vdW-DF2 single point on a slab in our DFT code, with a search for lower electronic states, 3 runs (90 to 91 atoms): 31 to 616 s each on 16 vCPUs (AMD EPYC, Intel Xeon).", "a search for a fragment's poses with the learned potential PET-MAD (73 atoms): 37 s on 16 vCPUs (AMD EPYC).", "a search for a fragment's poses among spectators with the learned potential PET-MAD (91 atoms): 586 s on 16 vCPUs (AMD EPYC).", "r²SCAN+rVV10 single point on a slab in our DFT code, with a search for lower electronic states, 2 runs (90 to 91 atoms): 241 to 362 s each on 16 vCPUs (AMD EPYC).", "optB88-vdW single point on a slab in our DFT code, with a search for lower electronic states, 2 runs (90 to 91 atoms): 74 to 110 s each on 16 vCPUs (AMD EPYC, Intel Xeon).", "RPBE single point on a slab in our DFT code, with a search for lower electronic states, 2 runs (90 to 91 atoms): 46 to 51 s each on 16 vCPUs (AMD EPYC, Intel Xeon).", "rev-vdW-DF2 force constants of an adsorbate by finite differences in our DFT code (91 atoms): 123 s on 16 vCPUs (AMD EPYC)."]}